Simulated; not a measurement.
{"reaction": "WEt6 + NH3 → WEt5(NH2) + C2H6", "what": "Exchange of Et in hexaethyltungsten with NH3, in the gas", "ligands": {"Et": "ethyl", "NH2": "amido"}, "about": "Each species is calculated as one uncharged molecule in vacuum, in its lowest form found, whatever its form in a real solid, liquid or vapour. Molecules are chosen to fill series, and some have never been made.", "series": ["Exchange of X in WX6 with NH3, in the gas"], "method": {"program": "The DFT code, in Gaussian basis sets, with all electrons and scalar relativity (X2C).", "structures": "Shapes, conformers and spins were searched with the learned potential OrbMol-v2. The lowest few of each spin were then relaxed in PBE0-D3(BJ), which also gave the harmonic vibrations. That used x2c-TZVPPall on C and H, and the energies' basis on other atoms.", "energies": "Single points on those structures, each with a search for lower electronic states, in x2c-TZVPPall (quadruple zeta from K on) with added diffuse functions, and with no counterpoise correction. Open shells are unrestricted, and so is a singlet where that lowers it. Each species has the spin that is lowest in ωB97M-V, which is the main method. ωB97M(2) is a double hybrid.", "CCSD(T)": "On restricted Hartree–Fock orbitals, in x2c-TZVPPall, plus MP2's change on going to x2c-QZVPPall with added diffuse functions. Hf to Hg instead have cc-pwCVTZ-PP and cc-pwCVQZ-PP, with core potentials. The valence is correlated, with any shells just under it, and the rest is frozen. It isn't extrapolated to a complete basis.", "thermal_terms": "An ideal gas at 1 bar, of rigid rotors with PBE0-D3(BJ)'s unscaled harmonic vibrations. The entropy of modes under about 100 cm⁻¹ is damped by Grimme's formula. Only one conformer counts, so entropies and free energies of floppy molecules are rough. All the methods share these terms, and the spin–orbit shift.", "charges_and_bond_orders": "Intrinsic charges and spin populations come from the DFT code's own form of intrinsic atomic orbitals, and bond orders are Wiberg–Mayer indices in similar orbitals.", "spin_orbit_coupling": "Its shift is that of self-consistent two-component PBE0, in a triple-zeta basis with spin–orbit core potentials on heavy atoms. A light degenerate radical has its first-order lowering instead, and a free F, Cl or Br atom has its hydride's shift plus that lowering (an atom's from the DFT code's built-in PBE atom)."}, "check_against_measurements": "This reaction counts as unchecked, as the check had too few cases like it. On 30 measured exchange enthalpies (nearly all the mean, per ligand, of replacing all of a centre's halides, methyls or hydrides with HF or water), ωB97M-V is off by a mean of 5 kJ/mol (11%), and passes the marks that were set beforehand.", "check_of_the_search": "Of 139 random reactions that were searched again, with 2.5 times the effort and other random starts, 0 of 263 species and 2 of 32 saddles came out over 4 kJ/mol lower. The largest fall in a barrier was 41 kJ/mol (13%). The reaction enthalpies moved by a mean of 0.1 kJ/mol (0.04%). That leaves out 1 whose repeat hadn't ended.", "products_less_reactants": {"enthalpy_at_298_K_kJ_per_mol": {"ωB97M-V": -108.4, "PBE0-D3(BJ)": -104.4, "r²SCAN-D4": -106.0, "ωB97M(2)": -114.3, "CCSD(T)": -111.4}, "agreement": "The 5 values agree on its sign. They span 10 kJ/mol, or 9% of ωB97M-V's.", "its_parts_kJ_per_mol": {"ωB97M-V electronic energy": -112.4, "spin–orbit shift": 1.6, "PBE0-D3(BJ) zero-point energy": 7.0, "heating to 298 K": -4.5}, "PBE0-D3(BJ)_entropy_at_298_K_J_per_mol_K": -8, "ωB97M-V_Gibbs_energy_at_1_bar_kJ_per_mol": {"298 K": -106, "500 K": -105, "700 K": -105}, "D3(BJ)_dispersion's_part_of_PBE0's_value_kJ_per_mol": 7.0}, "barrier": {"path": "One step, in the reactant's spin, in which one molecule of the co-reactant binds to the centre, and passes a hydrogen to the leaving ligand's donor atom. No other mechanism was searched, and one may be faster. Any complex of the two reactants isn't calculated here. Where a Lewis acid meets a base such as NH3 or H2O, the barrier from their complex can be higher by 100 kJ/mol or more.", "search": "It's the lowest found in 48 tries with the learned potential OrbMol-v2, refined in PBE0-D3(BJ). Only the potential's own saddle, which lies close by, was followed downhill to both sides.", "check_against_measurements": "This kind of step is unchecked, as the check had no such case. A check on 9 measured activation energies (of β-hydride elimination from alkyls of B, Al and Ga, and of the decay of SiH4, Si2H6 and GeH4) missed its marks, as only 5 gave a saddle in PBE0. With ωB97M-V added for such saddles, 9 of the same cases give one, and ωB97M-V is off by a mean of 10 kJ/mol (6.3%), and most on Si2H6, whose saddle lies under its products. Its changes between like molecules are 83% off, and too few are clear for a verdict.", "from_the_separate_reactants_to_the_saddle_without_tunnelling": {"enthalpy_at_298_K_kJ_per_mol": {"ωB97M-V": 72.5, "PBE0-D3(BJ)": 63.6, "r²SCAN-D4": 59.0, "ωB97M(2)": 75.2, "CCSD(T)": 73.7}, "agreement": "The 5 values agree on its sign. They span 16 kJ/mol, or 22% of ωB97M-V's.", "its_parts_kJ_per_mol": {"ωB97M-V electronic energy": 77.4, "spin–orbit shift": 0.0, "PBE0-D3(BJ) zero-point energy": -0.7, "heating to 298 K": -4.1}, "PBE0-D3(BJ)_entropy_at_298_K_J_per_mol_K": -155, "ωB97M-V_Gibbs_energy_at_1_bar_kJ_per_mol": {"298 K": 119, "500 K": 150, "700 K": 180}, "D3(BJ)_dispersion's_part_of_PBE0's_value_kJ_per_mol": -13.8}, "saddle_in_PBE0-D3(BJ)": {"imaginary_wavenumber_cm⁻¹": 1391, "breaking": [{"bond": "N–H", "length_Å": 1.32, "order": 0.4}, {"bond": "W–C", "length_Å": 2.603, "order": 0.34}], "forming": [{"bond": "C–H", "length_Å": 1.384, "order": 0.41}, {"bond": "W–N", "length_Å": 2.162, "order": 0.53}], "moving_hydrogen's_intrinsic_charge_e": 0.24, "centre's_intrinsic_charge_e": 1.49, "atoms_Å": "W 0.000 0.000 0.000; C -2.754 -0.674 -1.284; C -1.845 0.508 -0.968; H -2.284 -1.400 -1.946; H -3.054 -1.208 -0.378; H -3.672 -0.335 -1.773; H -1.465 0.954 -1.899; H -2.421 1.287 -0.472; C 2.929 0.581 -1.194; C 1.544 1.161 -0.958; H 2.913 -0.315 -1.813; H 3.412 0.322 -0.249; H 3.577 1.309 -1.691; H 1.644 2.126 -0.464; H 1.055 1.372 -1.923; C -0.845 -2.909 0.853; C 0.292 -1.906 0.993; H -1.786 -2.494 1.223; H -0.635 -3.803 1.447; H -1.010 -3.241 -0.172; H 0.453 -1.732 2.056; H 1.224 -2.328 0.602; C -1.705 3.177 1.278; C -0.500 2.467 0.666; H -1.760 3.017 2.357; H -2.652 2.829 0.855; H -1.653 4.254 1.103; H -0.458 2.690 -0.399; H 0.419 2.822 1.129; C 1.011 0.541 3.154; C 1.379 0.502 1.687; H 1.899 0.712 3.770; H 0.565 -0.389 3.519; H 0.311 1.351 3.373; H 1.875 1.440 1.443; H 2.119 -0.291 1.513; C 0.364 -0.817 -3.119; C 0.440 -1.291 -1.674; H -0.594 -0.347 -3.352; H 0.485 -1.653 -3.814; H 1.148 -0.094 -3.354; H -0.283 -2.104 -1.542; H 1.413 -1.758 -1.494; N -1.418 0.122 1.628; H -0.917 1.287 1.259; H -2.402 0.084 1.425; H -1.209 -0.252 2.537"}}, "rates": {"method": "Transition-state theory for this one path, with no tunnelling or recrossing, for a free precursor molecule in 100 Pa of the co-reactant. It's capped where the step or its reverse would outrun the collisions of hard spheres 5 Å across. Where the two bind by over about 90 kJ/mol, most of the precursor can be held as their complex, and reacts more slowly than this. It's the forward rate alone, in the high-pressure limit, so a small molecule at a reactor's pressure can be far slower, and a surface far faster. The rates aren't checked against measurements, and an error of 10 kJ/mol changes one 8-fold at 300 °C. The methods share their entropies, whose error can be tenfold too, and isn't in the spread.", "200 °C": {"log10_of_the_rate_per_s": {"ωB97M-V": -6.1, "PBE0-D3(BJ)": -5.1, "r²SCAN-D4": -4.6, "ωB97M(2)": -6.4, "CCSD(T)": -6.2}, "spread_across_methods_in_powers_of_ten": 1.8, "in_ωB97M-V": {"set_by": "the saddle", "ΔH_kJ_per_mol": 73, "log10_of_the_prefactor_of_exp(−ΔH/RT)_per_s": 2.0}}, "300 °C": {"log10_of_the_rate_per_s": {"ωB97M-V": -4.6, "PBE0-D3(BJ)": -3.8, "r²SCAN-D4": -3.4, "ωB97M(2)": -4.9, "CCSD(T)": -4.7}, "spread_across_methods_in_powers_of_ten": 1.5, "in_ωB97M-V": {"set_by": "the saddle", "ΔH_kJ_per_mol": 74, "log10_of_the_prefactor_of_exp(−ΔH/RT)_per_s": 2.2}}, "400 °C": {"log10_of_the_rate_per_s": {"ωB97M-V": -3.5, "PBE0-D3(BJ)": -2.8, "r²SCAN-D4": -2.5, "ωB97M(2)": -3.7, "CCSD(T)": -3.6}, "spread_across_methods_in_powers_of_ten": 1.3, "in_ωB97M-V": {"set_by": "the saddle", "ΔH_kJ_per_mol": 75, "log10_of_the_prefactor_of_exp(−ΔH/RT)_per_s": 2.3}}}, "species": [{"species": "WEt6", "name": "hexaethyltungsten", "formula": "C12H30W", "spin": "singlet", "starts_relaxed": {"by the learned potential": 52, "by DFT, until clearly higher": 3}, "in_PBE0-D3(BJ)": {"bonds_to_the_centre": [{"ligand": "Et", "count": 1, "distances_Å": {"W–C": 2.204}, "bond_order": 0.81, "relaxed_force_constant_N_per_m": 167, "ligand's_intrinsic_charge_e": -0.24}, {"ligand": "Et", "count": 3, "distances_Å": {"W–C": 2.168}, "bond_order": 0.83, "relaxed_force_constant_N_per_m": 174, "ligand's_intrinsic_charge_e": -0.27}, {"ligand": "Et", "count": 2, "distances_Å": {"W–C": 2.152}, "bond_order": 0.83, "relaxed_force_constant_N_per_m": 173, "ligand's_intrinsic_charge_e": -0.26}], "angles_degrees": {"C–W–C": [76, 77, 78, 79, 80, 85, 89, 103, 113, 124, 128, 139, 145, 147]}, "centre's_charge_e": {"intrinsic": 1.37, "Bader": 2.08}, "dipole_moment_D": 1.08, "highest_filled_level_eV": -6.4, "orbital_gap_eV": 4.7, "zero_point_energy_kJ_per_mol": 1029.2, "entropy_at_298_K_J_per_mol_K": 592, "strongest_harmonic_infrared_bands_[cm⁻¹,km/mol]": [[419, 64], [3033, 211], [3091, 95], [3116, 67], [3132, 67]], "atoms_Å": "W 0.000 0.000 0.000; C -2.798 -0.015 1.128; C -2.175 -0.258 -0.244; H -2.318 -0.599 1.917; H -2.757 1.032 1.427; H -3.854 -0.307 1.124; H -2.442 -1.254 -0.590; H -2.598 0.448 -0.960; C 2.703 1.494 -0.706; C 1.926 0.207 -0.972; H 2.781 1.732 0.356; H 2.238 2.349 -1.203; H 3.724 1.417 -1.093; H 1.953 -0.006 -2.039; H 2.438 -0.639 -0.486; C -1.240 -3.056 0.635; C -0.281 -1.929 0.952; H -2.265 -2.794 0.906; H -0.983 -3.949 1.213; H -1.239 -3.348 -0.415; H -0.308 -1.761 2.031; H 0.753 -2.254 0.732; C -1.694 2.805 -0.581; C -0.665 2.035 0.221; H -2.707 2.466 -0.359; H -1.546 2.701 -1.659; H -1.659 3.874 -0.353; H 0.335 2.471 0.045; H -0.848 2.176 1.292; C 2.144 -0.540 2.398; C 0.983 0.302 1.897; H 2.521 -0.179 3.359; H 2.983 -0.520 1.698; H 1.860 -1.585 2.539; H 0.176 0.316 2.642; H 1.311 1.347 1.823; C -0.480 -0.024 -2.500; C -0.155 -1.275 -1.750; H -1.490 -0.011 -2.906; H 0.253 0.253 -3.258; H -0.475 0.888 -1.814; H -0.961 -1.996 -1.758; H 0.781 -1.747 -2.040"}}, {"species": "NH3", "name": "ammonia", "formula": "H3N", "smiles": "N", "spin": "singlet"}, {"species": "WEt5(NH2)", "name": "amidopentaethyltungsten", "formula": "C10H27NW", "spin": "singlet", "starts_relaxed": {"by the learned potential": 64, "by DFT, until clearly higher": 3}, "in_PBE0-D3(BJ)": {"bonds_to_the_centre": [{"ligand": "Et", "count": 2, "distances_Å": {"W–C": 2.208}, "bond_order": 0.75, "relaxed_force_constant_N_per_m": 173, "ligand's_intrinsic_charge_e": -0.3}, {"ligand": "Et", "count": 1, "distances_Å": {"W–C": 2.224}, "bond_order": 0.74, "relaxed_force_constant_N_per_m": 176, "ligand's_intrinsic_charge_e": -0.33}, {"ligand": "Et", "count": 1, "distances_Å": {"W–C": 2.191}, "bond_order": 0.77, "relaxed_force_constant_N_per_m": 186, "ligand's_intrinsic_charge_e": -0.08}, {"ligand": "Et", "count": 1, "distances_Å": {"W–C": 2.178}, "bond_order": 0.75, "relaxed_force_constant_N_per_m": 197, "ligand's_intrinsic_charge_e": -0.14}, {"ligand": "NH2", "count": 1, "distances_Å": {"W–N": 1.945}, "bond_order": 1.09, "relaxed_force_constant_N_per_m": 367, "ligand's_intrinsic_charge_e": -0.21}], "angles_degrees": {"C–W–C": [77, 79, 80, 81, 82, 86, 127, 143, 144], "C–W–N": [80, 81, 100, 110, 152]}, "centre's_charge_e": {"intrinsic": 1.34, "Bader": 2.15}, "dipole_moment_D": 1.55, "highest_filled_level_eV": -6.26, "orbital_gap_eV": 4.89, "zero_point_energy_kJ_per_mol": 930.7, "entropy_at_298_K_J_per_mol_K": 548, "strongest_harmonic_infrared_bands_[cm⁻¹,km/mol]": [[3023, 160], [3041, 66], [3082, 67], [3089, 93], [3127, 92]], "atoms_Å": "W 0.000 0.000 0.000; C -2.505 0.708 2.046; C -1.205 1.186 1.420; H -3.272 0.507 1.292; H -2.366 -0.210 2.624; H -2.925 1.451 2.730; H -0.483 1.356 2.231; H -1.374 2.159 0.950; C 1.802 -0.727 2.518; C 0.577 -1.233 1.759; H 2.703 -0.719 1.900; H 1.658 0.294 2.877; H 2.014 -1.354 3.391; H -0.278 -1.229 2.443; H 0.734 -2.280 1.485; C -1.622 -1.892 0.102; C -0.482 -1.967 -0.838; H -2.597 -1.853 -0.381; H -1.626 -0.899 0.685; H -1.597 -2.618 0.912; H 0.246 -2.738 -0.608; H -0.756 -1.976 -1.886; C -1.553 1.979 -1.866; C -1.717 0.581 -1.278; H -0.699 2.044 -2.542; H -1.412 2.738 -1.094; H -2.442 2.266 -2.438; H -2.646 0.557 -0.704; H -1.840 -0.130 -2.099; C 2.073 -0.722 -1.258; C 0.979 0.038 -1.945; H 3.013 -0.177 -1.163; H 1.812 -0.962 -0.170; H 2.248 -1.717 -1.663; H 0.504 -0.493 -2.760; H 1.272 1.035 -2.260; N 1.199 1.512 0.241; H 2.076 1.707 -0.216; H 0.976 2.230 0.914"}}, {"species": "C2H6", "name": "ethane", "formula": "C2H6", "smiles": "CC", "spin": "singlet"}], "run_times": ["search over shapes, conformers and spins, with the learned potential OrbMol-v2, 4 runs (4 to 43 atoms): 11 to 1,096 s each on 4 vCPUs (AMD EPYC, Intel Xeon).", "PBE0-D3(BJ) relaxations and vibrations, in the DFT code, 2 runs (39 to 43 atoms): 811 to 927 s each on 16 vCPUs (AMD EPYC).", "single points in four functionals, with PBE0's charges and bond orders, in the DFT code, 3 runs (39 to 47 atoms): 323 to 468 s each on 16 vCPUs (AMD EPYC).", "PBE0-D3(BJ) relaxations and vibrations, in the DFT code, 2 runs (4 to 8 atoms): 7 to 12 s each on 4 vCPUs (AMD EPYC).", "single points in four functionals, with PBE0's charges and bond orders, in the DFT code, 2 runs (4 to 8 atoms): 15 to 19 s each on 4 vCPUs (AMD EPYC).", "PBE0 single points without and with spin–orbit coupling, in the DFT code, 3 runs (39 to 47 atoms): 44 to 63 s each on 16 vCPUs (AMD EPYC).", "CCSD(T) in a triple-zeta basis, and MP2 in a quadruple-zeta one, in the DFT code (43 atoms): 238 s on one H100.", "PBE0 single points without and with spin–orbit coupling, in the DFT code, 2 runs (4 to 8 atoms): 3 to 5 s each on 4 vCPUs (AMD EPYC).", "CCSD(T) in a triple-zeta basis, and MP2 in a quadruple-zeta one, in the DFT code, 2 runs (4 to 8 atoms): 3 to 8 s each on 4 vCPUs (AMD EPYC).", "CCSD(T) in a triple-zeta basis, and MP2 in a quadruple-zeta one, in the DFT code, 2 runs (39 to 47 atoms): 155 to 296 s each on one H200.", "search for the saddle point, with the learned potential OrbMol-v2 (47 atoms): 3,375 s on 4 vCPUs (AMD EPYC).", "PBE0-D3(BJ) saddle search and vibrations, in the DFT code (47 atoms): 698 s on 16 vCPUs (AMD EPYC)."]}